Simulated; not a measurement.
{"subject": "A step of wet etching: the Si–N bond of Si(NH₂)(OH)₂–NH₂, attacked in water by F⁻ with NH₄⁺, with 3 further water molecules", "context": "The cluster is a free molecule that stands for one site of silicon nitride, with no lattice to hold it. The etchant is met in ammonium fluoride. Clusters and etchants are crossed systematically, so this needn't be a workable etch, and one step's rate isn't a film's etch rate.", "cluster_smiles": "N[Si:1](O)(O)[NH2:2]", "etchant_smiles": "[F-:3].[NH4+]", "numbered_atoms": "1 is the centre, 2 leaves it, and 3 or an atom like it attacks. Protons on N, O, S and halogens are free to move, so the names are of the starting forms.", "total_charge": 0, "method": {"search": "A learned potential (OrbMol-v2), with a correction for the solvent that we fitted to DFT, searched at random for the complexes, intermediates and saddles, with protons passing directly or by way of the other molecules. It kept only paths on which the named etchant breaks the named bond, though a water may bind the centre too, and which leave the cluster's other bonds whole. So an attack by another of the molecules, on another bond or on a capping group may be faster. Most of that search ran on a quicker network that we taught to copy the potential, which then refined the lowest. All structures are closed shells, so no path by way of radicals, or of the solid's own electrons and holes, was searched.", "structures_and_vibrations": "B3LYP-D4 in PySCF, in a C-PCM continuum of water with SMD's radii (but at least 2 Å for metals), then converged the lowest candidates, followed each saddle downhill to both its ends by relaxations in short steps, and gave the vibrations, by differences of its forces. Its basis is def2-SVP on H to F, and def2-TZVP on heavier atoms without the main groups' f functions, with diffuse functions on N, chalcogens and halogens. Every structure, vibration and energy here is from DFT or beyond. ", "energies": "Final energies are single points by PySCF, in the def2-TZVPD basis with density fitting, in SMD's continuum of water at 25 °C, with SMD18's radii for Br and I and at least 2 Å for each metal. Elements past Kr have def2's scalar-relativistic core potentials, and there is no other relativity, no spin–orbit coupling and no counterpoise correction. The second continuum is C-PCM, with 1.2 times the van der Waals radii (1.32 Å for H, and at least 2.4 Å for metals) and no surface tensions. The values in a vacuum are on the same structures. There most ions with two or more negative charges don't bind their last electrons, which only the basis holds in. CCSD(T) is a composite estimate of its basis limit in a vacuum, with ωB97M-V's solvation energy added: Hartree–Fock in quadruple zeta, MP2's correlation extrapolated from triple and quadruple zeta (both by PySCF), and Psi4's DLPNO-CCSD(T) less its local MP2 in triple zeta, with its normal cut-offs, but for a tight one on pairs and looser ones on triples. The bases are jun-cc-pV(n+d)Z for H, B to F and Al to Cl, cc-pwCVnZ for the d block, and aug-cc-pwCVnZ less its highest diffuse shell for the heavier p block, with core potentials from Cu on. The d block's outer cores and the heavier p block's d shells are correlated, and other cores are frozen. On 14 small reactions of ours, the local approximation was 0.014 eV (0.6% of their mean size) from canonical CCSD(T) on average, and at most 0.04 eV (3%), and bound every complex a little too weakly.", "charges_and_bond_orders": "Charges, Wiberg's bond orders (both in intrinsic atomic orbitals) and frontier levels are ωB97M-V's in SMD. Atoms are numbered by their lines in that point's own structure, and angles are in degrees.", "free_energies": "A free energy adds to each method's energy the zero-point and thermal terms of a rigid rotor and harmonic oscillator, with Grimme's free-rotor entropy for soft modes, at 1 mol/L. Each state is the lowest arrangement that was found for it, with no symmetry number or entropy of conformers, so values are for one bond. Changes of conformer and of hydrogen bonds, the moves of protons away from an intermediate's centre or within the reactants' and products' complexes, and a metal's uptake of water are all taken to be fast.", "barriers_and_rates": "The barrier is the largest rise in free energy along the path, from the separate reactants, their complex, or any intermediate that is reached before that rise's top. B3LYP-D4, with estimated thermal terms, judges which minima off the path are so reached. But where such a minimum seemed deep enough to raise the barrier, and its way in lay within about 30 kJ/mol of that top, ωB97M-V at 25 °C settles it for all methods. Every method's barrier is along the path that is lowest by ωB97M-V, which needn't be its own lowest. Rates are Eyring's, with no tunnelling or recrossing. The continuum is that of pure water at 25 °C at every temperature, which is a rough stand-in for a hot or concentrated bath, and its own entropy is counted in the energy. Bringing molecules together costs a gas's entropy here, so a barrier from the separate reactants probably grows too fast with temperature, by roughly 15 kJ/mol in 100 K, and these rates give no reliable activation energy."}, "known_errors": "These calculations missed their check against measurements, in every method. On 31 measured rates of molecules in water, ωB97M-V's barriers are 13 kJ/mol (17%) off on average, which is over a hundredfold in rate. It orders 49 of 53 clearly different pairs of molecules' rates rightly, but its differences are about as far off as the measured ones are large. Against 19 etch rates of Si, Ge and their compounds, each taken as one site's barrier, it's 27 kJ/mol (30%) off, and orders only 16 of 21 clear pairs rightly, so it doesn't predict selectivities. Its 22 activation energies are 30 kJ/mol (51%) too low on average. No molecule tested an oxidation, fluoride's attack on Si, or any bond of Si or Ge but Si–O, and nothing tested HfO₂, ZrO₂, a low-k film or any III–V compound but AlN. For Si–N bonds, ωB97M-V's barriers are 38 kJ/mol (40%) too low on average against six etch rates of silicon nitride, and they wrongly make it faster than silica in dilute HF. In our own tests, three new searches in place of the one, with an earlier and less thorough way of following them up, moved 102 barriers by 4 kJ/mol (6%) on average, 13 of them by over 10, and by at most 26. Converging and vibrating the structures again in a triple-zeta basis on every atom moved 21 smaller cases' barriers by 1.2 kJ/mol (1.4%) on average, and by at most 4. The forces leave out the grid's response. Adding it, on a finer grid, moved 34 structures' free energies by 0.3 kJ/mol on average (0.4% of a typical barrier), and by at most 3.", "separate_reactants": {"about": "The zero of every level is the cluster alone at 1 mol/L, and the etchant together with its waters at 1 mol/L, each in the continuum. That leaves out the coming together of F⁻ and NH₄⁺ from a dilute bath, whose free energy is −6 kJ/mol by ωB97M-V at 1 mol/L, from three waters round each. The etchant's waters are arranged as in a further search, for forms with fewer hydrogen bonds, whose softer vibrations lower the free energy. ", "cluster": {"centre": "Si2", "centre's_charge": 1.85, "centre's_neighbours": [{"atoms": "Si2–N3", "group": "NH₂, which leaves", "length_ang": 1.702, "bond_order": 0.83, "charge": -1.07, "hydrogen_bonds_accepted": 0}, {"atoms": "Si2–N1", "group": "NH₂", "length_ang": 1.699, "bond_order": 0.83, "charge": -1.06, "hydrogen_bonds_accepted": 0, "angle_from_the_leaving_atom": 107}, {"atoms": "Si2–O4", "group": "OH", "length_ang": 1.661, "bond_order": 0.71, "charge": -0.93, "hydrogen_bonds_accepted": 0, "angle_from_the_leaving_atom": 106}, {"atoms": "Si2–O5", "group": "OH", "length_ang": 1.656, "bond_order": 0.71, "charge": -0.93, "hydrogen_bonds_accepted": 0, "angle_from_the_leaving_atom": 119}], "highest_filled_eV": -9.861, "lowest_empty_eV": 0.706}, "etchant_with_its_waters": {"molecules": "F⁻ + NH₄⁺ + 3 H₂O", "highest_filled_eV": -11.274, "imaginary_modes_counted_as_real_per_cm": ["50i", "33i", "23i", "15i"]}}, "mechanism": "associative: the centre takes a new group, and the bond breaks afterwards", "lowest_path_found": [{"point": "the reactants' complex", "molecules": "SiH₆N₂O₂ + F⁻ + NH₄⁺ + 3 H₂O", "free_energy_at_25_C_kJ_per_mol": {"ωB97M-V": 36.0, "PBE0-D3(BJ)": 22.9, "r²SCAN-D4": 19.9, "LC-ωPBE-D3(BJ)": 37.2, "CCSD(T)": 40.5, "ωB97M-V in C-PCM": 30.3}, "energy_without_thermal_terms_by_ωB97M-V_kJ_per_mol": -54.3, "centre": "Si2", "centre's_charge": 1.83, "centre's_neighbours": [{"atoms": "Si2–N5", "group": "NH₃, which leaves", "length_ang": 1.875, "bond_order": 0.48, "charge": -0.81, "hydrogen_bonds_accepted": 0}, {"atoms": "Si2–N1", "group": "NH₂", "length_ang": 1.698, "bond_order": 0.83, "charge": -1.06, "hydrogen_bonds_accepted": 0, "angle_from_the_leaving_atom": 108}, {"atoms": "Si2–O3", "group": "O", "length_ang": 1.579, "bond_order": 1.0, "charge": -1.09, "hydrogen_bonds_accepted": 2, "angle_from_the_leaving_atom": 104}, {"atoms": "Si2–O4", "group": "OH", "length_ang": 1.634, "bond_order": 0.77, "charge": -0.96, "hydrogen_bonds_accepted": 0, "angle_from_the_leaving_atom": 101}]}, {"point": "saddle 1", "what": "Between the two ends of its descents, Si2–F6 forms.", "unstable_mode_per_cm": "149i", "that_mode_mostly_changes": ["Si2–F6"], "free_energy_at_25_C_kJ_per_mol": {"ωB97M-V": 52.8, "PBE0-D3(BJ)": 49.7, "r²SCAN-D4": 45.5, "LC-ωPBE-D3(BJ)": 57.8, "CCSD(T)": 59.3, "ωB97M-V in C-PCM": 52.6}, "energy_without_thermal_terms_by_ωB97M-V_kJ_per_mol": -29.1, "centre": "Si2", "centre's_charge": 1.83, "centre's_neighbours": [{"atoms": "Si2–N5", "group": "NH₂, which leaves", "length_ang": 1.734, "bond_order": 0.76, "charge": -1.01, "hydrogen_bonds_accepted": 1}, {"atoms": "Si2–N1", "group": "NH₂", "length_ang": 1.743, "bond_order": 0.74, "charge": -1.01, "hydrogen_bonds_accepted": 1, "angle_from_the_leaving_atom": 118}, {"atoms": "Si2–O3", "group": "OH", "length_ang": 1.685, "bond_order": 0.67, "charge": -0.94, "hydrogen_bonds_accepted": 0, "angle_from_the_leaving_atom": 97}, {"atoms": "Si2–O4", "group": "OH", "length_ang": 1.668, "bond_order": 0.71, "charge": -0.92, "hydrogen_bonds_accepted": 0, "angle_from_the_leaving_atom": 118}, {"atoms": "Si2–F6", "group": "F", "length_ang": 2.267, "bond_order": 0.18, "charge": -0.67, "hydrogen_bonds_accepted": 2, "angle_from_the_leaving_atom": 81}]}, {"point": "intermediate 1", "what": "an adduct", "molecules": "SiH₆N₂O₂F⁻ + NH₄⁺ + 3 H₂O", "free_energy_at_25_C_kJ_per_mol": {"ωB97M-V": 40.3, "PBE0-D3(BJ)": 36.0, "r²SCAN-D4": 31.1, "LC-ωPBE-D3(BJ)": 46.2, "CCSD(T)": 43.6, "ωB97M-V in C-PCM": 34.9}, "energy_without_thermal_terms_by_ωB97M-V_kJ_per_mol": -52.0, "centre": "Si2", "centre's_charge": 1.82, "centre's_neighbours": [{"atoms": "Si2–N5", "group": "NH₂, which leaves", "length_ang": 1.755, "bond_order": 0.73, "charge": -1.01, "hydrogen_bonds_accepted": 1}, {"atoms": "Si2–N1", "group": "NH₂", "length_ang": 1.765, "bond_order": 0.71, "charge": -1.0, "hydrogen_bonds_accepted": 1, "angle_from_the_leaving_atom": 120}, {"atoms": "Si2–O3", "group": "OH", "length_ang": 1.771, "bond_order": 0.54, "charge": -0.91, "hydrogen_bonds_accepted": 1, "angle_from_the_leaving_atom": 90}, {"atoms": "Si2–O4", "group": "OH", "length_ang": 1.693, "bond_order": 0.69, "charge": -0.93, "hydrogen_bonds_accepted": 0, "angle_from_the_leaving_atom": 122}, {"atoms": "Si2–F6", "group": "F", "length_ang": 1.796, "bond_order": 0.42, "charge": -0.65, "hydrogen_bonds_accepted": 1, "angle_from_the_leaving_atom": 88}]}, {"point": "saddle 2", "what": "Between the two ends of its descents, H20 moves from N7 to N5.", "unstable_mode_per_cm": "1089i", "that_mode_mostly_changes": ["N5–H20", "N7–H20"], "free_energy_at_25_C_kJ_per_mol": {"ωB97M-V": 39.2, "PBE0-D3(BJ)": 33.5, "r²SCAN-D4": 26.9, "LC-ωPBE-D3(BJ)": 43.4, "CCSD(T)": 42.3, "ωB97M-V in C-PCM": 32.1}, "energy_without_thermal_terms_by_ωB97M-V_kJ_per_mol": -33.4, "note": "By ωB97M-V, with the thermal terms, it lies under a neighbouring minimum, and so is no barrier from that side.", "centre": "Si2", "centre's_charge": 1.83, "centre's_neighbours": [{"atoms": "Si2–N5", "group": "NH₃, which leaves", "length_ang": 1.81, "bond_order": 0.59, "charge": -0.9, "hydrogen_bonds_accepted": 0}, {"atoms": "Si2–N1", "group": "NH₂", "length_ang": 1.713, "bond_order": 0.84, "charge": -1.04, "hydrogen_bonds_accepted": 0, "angle_from_the_leaving_atom": 123}, {"atoms": "Si2–O3", "group": "OH", "length_ang": 1.699, "bond_order": 0.66, "charge": -0.89, "hydrogen_bonds_accepted": 1, "angle_from_the_leaving_atom": 114}, {"atoms": "Si2–O4", "group": "OH", "length_ang": 1.752, "bond_order": 0.56, "charge": -0.91, "hydrogen_bonds_accepted": 1, "angle_from_the_leaving_atom": 89}, {"atoms": "Si2–F6", "group": "F", "length_ang": 1.785, "bond_order": 0.42, "charge": -0.64, "hydrogen_bonds_accepted": 1, "angle_from_the_leaving_atom": 86}], "other_changing_bonds": [{"atoms": "N5–H20", "length_ang": 1.295, "bond_order": 0.44}, {"atoms": "N7–H20", "length_ang": 1.31, "bond_order": 0.43}]}, {"point": "intermediate 2", "what": "an adduct", "molecules": "SiH₇N₂O₂F + NH₃ + 3 H₂O", "free_energy_at_25_C_kJ_per_mol": {"ωB97M-V": -6.2, "PBE0-D3(BJ)": -8.3, "r²SCAN-D4": -13.1, "LC-ωPBE-D3(BJ)": -0.1, "CCSD(T)": -5.8, "ωB97M-V in C-PCM": -15.1}, "energy_without_thermal_terms_by_ωB97M-V_kJ_per_mol": -89.6, "centre": "Si2", "centre's_charge": 1.86, "centre's_neighbours": [{"atoms": "Si2–N5", "group": "NH₃, which leaves", "length_ang": 1.977, "bond_order": 0.42, "charge": -0.77, "hydrogen_bonds_accepted": 0}, {"atoms": "Si2–N1", "group": "NH₂", "length_ang": 1.746, "bond_order": 0.73, "charge": -1.02, "hydrogen_bonds_accepted": 1, "angle_from_the_leaving_atom": 89}, {"atoms": "Si2–O3", "group": "OH", "length_ang": 1.681, "bond_order": 0.7, "charge": -0.93, "hydrogen_bonds_accepted": 0, "angle_from_the_leaving_atom": 86}, {"atoms": "Si2–O4", "group": "OH", "length_ang": 1.663, "bond_order": 0.71, "charge": -0.91, "hydrogen_bonds_accepted": 1, "angle_from_the_leaving_atom": 87}, {"atoms": "Si2–F6", "group": "F", "length_ang": 1.716, "bond_order": 0.5, "charge": -0.65, "hydrogen_bonds_accepted": 0, "angle_from_the_leaving_atom": 179}], "imaginary_modes_counted_as_real_per_cm": ["12i"]}, {"point": "saddle 3", "what": "Between the two ends of its descents, Si2–N5 breaks.", "unstable_mode_per_cm": "72i", "that_mode_mostly_changes": ["Si2–N5"], "free_energy_at_25_C_kJ_per_mol": {"ωB97M-V": 13.7, "PBE0-D3(BJ)": 17.3, "r²SCAN-D4": 12.0, "LC-ωPBE-D3(BJ)": 25.8, "CCSD(T)": 14.2, "ωB97M-V in C-PCM": 3.5}, "energy_without_thermal_terms_by_ωB97M-V_kJ_per_mol": -48.3, "centre": "Si2", "centre's_charge": 1.9, "centre's_neighbours": [{"atoms": "Si2–N5", "group": "NH₃, which leaves", "length_ang": 2.591, "bond_order": 0.16, "charge": -0.83, "hydrogen_bonds_accepted": 0}, {"atoms": "Si2–N1", "group": "NH₂", "length_ang": 1.696, "bond_order": 0.84, "charge": -1.06, "hydrogen_bonds_accepted": 0, "angle_from_the_leaving_atom": 80}, {"atoms": "Si2–O3", "group": "OH", "length_ang": 1.656, "bond_order": 0.72, "charge": -0.92, "hydrogen_bonds_accepted": 0, "angle_from_the_leaving_atom": 81}, {"atoms": "Si2–O4", "group": "OH", "length_ang": 1.635, "bond_order": 0.75, "charge": -0.93, "hydrogen_bonds_accepted": 1, "angle_from_the_leaving_atom": 82}, {"atoms": "Si2–F6", "group": "F", "length_ang": 1.651, "bond_order": 0.55, "charge": -0.63, "hydrogen_bonds_accepted": 0, "angle_from_the_leaving_atom": 176}]}, {"point": "the products' complex", "molecules": "SiH₆NO₃F + 2 NH₃ + 2 H₂O", "free_energy_at_25_C_kJ_per_mol": {"ωB97M-V": -43.3, "PBE0-D3(BJ)": -40.8, "r²SCAN-D4": -50.7, "LC-ωPBE-D3(BJ)": -34.4, "CCSD(T)": -43.4, "ωB97M-V in C-PCM": -52.2}, "energy_without_thermal_terms_by_ωB97M-V_kJ_per_mol": -122.4, "centre": "Si2", "centre's_charge": 1.89, "centre's_neighbours": [{"atoms": "Si2–N5", "group": "NH₃, which leaves", "length_ang": 3.873, "bond_order": 0, "charge": -0.83, "hydrogen_bonds_accepted": 1}, {"atoms": "Si2–N1", "group": "NH₃", "length_ang": 1.983, "bond_order": 0.41, "charge": -0.78, "hydrogen_bonds_accepted": 0}, {"atoms": "Si2–O3", "group": "OH", "length_ang": 1.655, "bond_order": 0.74, "charge": -0.96, "hydrogen_bonds_accepted": 0}, {"atoms": "Si2–O4", "group": "OH", "length_ang": 1.68, "bond_order": 0.69, "charge": -0.93, "hydrogen_bonds_accepted": 0}, {"atoms": "Si2–F6", "group": "F", "length_ang": 1.715, "bond_order": 0.5, "charge": -0.65, "hydrogen_bonds_accepted": 0}, {"atoms": "Si2–O10", "group": "OH", "length_ang": 1.666, "bond_order": 0.7, "charge": -0.93, "hydrogen_bonds_accepted": 1}]}], "barrier": {"at_25_C_kJ_per_mol": {"ωB97M-V": 52.8, "PBE0-D3(BJ)": 49.7, "r²SCAN-D4": 45.5, "LC-ωPBE-D3(BJ)": 57.8, "CCSD(T)": 59.3, "ωB97M-V in C-PCM": 52.6}, "range_over_the_methods_kJ_per_mol": 13.8, "that_range_as_percent_of_ωB97M-V's_barrier": 26, "by_ωB97M-V_it_runs": "from the separate reactants to saddle 1", "its_parts_by_ωB97M-V_kJ_per_mol": {"energy_in_a_vacuum": -96.1, "the_continuum": 67.1, "zero_point_energy": 18.5, "thermal_enthalpy": -7.8, "minus_T_times_entropy": 71.2}, "the_same_rise_by_the_structures'_B3LYP-D4_kJ_per_mol": 58.2}, "rates": [{"celsius": 25, "barrier_by_ωB97M-V_kJ_per_mol": 52.8, "log10_of_the_rate_per_second_with_1_mol_per_L_of_etchant_with_its_parts_together": {"ωB97M-V": 3.5, "PBE0-D3(BJ)": 4.1, "r²SCAN-D4": 4.8, "LC-ωPBE-D3(BJ)": 2.7, "CCSD(T)": 2.4, "ωB97M-V in C-PCM": 3.6}}, {"celsius": 80, "barrier_by_ωB97M-V_kJ_per_mol": 65.3, "log10_of_the_rate_per_second_with_1_mol_per_L_of_etchant_with_its_parts_together": {"ωB97M-V": 3.2, "PBE0-D3(BJ)": 3.7, "r²SCAN-D4": 4.3, "LC-ωPBE-D3(BJ)": 2.5, "CCSD(T)": 2.2, "ωB97M-V in C-PCM": 3.2}}], "another_path": {"mechanism": "associative: the centre takes a new group, and the bond breaks afterwards", "points": ["the reactants' complex", {"point": "saddle 4", "what": "Between the two ends of its descents, Si2–F6 forms.", "unstable_mode_per_cm": "136i", "that_mode_mostly_changes": ["Si2–F6"], "free_energy_at_25_C_kJ_per_mol": {"ωB97M-V": 61.6, "PBE0-D3(BJ)": 57.6, "r²SCAN-D4": 48.5, "LC-ωPBE-D3(BJ)": 65.2, "CCSD(T)": 69.4, "ωB97M-V in C-PCM": 63.3}, "energy_without_thermal_terms_by_ωB97M-V_kJ_per_mol": -21.7, "centre": "Si2", "centre's_charge": 1.81, "centre's_neighbours": [{"atoms": "Si2–N5", "group": "NH₂, which leaves", "length_ang": 1.714, "bond_order": 0.81, "charge": -1.06, "hydrogen_bonds_accepted": 0}, {"atoms": "Si2–N1", "group": "NH₃", "length_ang": 1.9, "bond_order": 0.47, "charge": -0.78, "hydrogen_bonds_accepted": 0, "angle_from_the_leaving_atom": 96}, {"atoms": "Si2–O3", "group": "O", "length_ang": 1.586, "bond_order": 0.96, "charge": -1.07, "hydrogen_bonds_accepted": 2, "angle_from_the_leaving_atom": 122}, {"atoms": "Si2–O4", "group": "OH", "length_ang": 1.66, "bond_order": 0.72, "charge": -0.93, "hydrogen_bonds_accepted": 0, "angle_from_the_leaving_atom": 116}, {"atoms": "Si2–F6", "group": "F", "length_ang": 2.417, "bond_order": 0.15, "charge": -0.69, "hydrogen_bonds_accepted": 2, "angle_from_the_leaving_atom": 80}]}, {"point": "intermediate 3", "what": "an adduct", "molecules": "SiH₆N₂O₂F⁻ + NH₄⁺ + 3 H₂O", "free_energy_at_25_C_kJ_per_mol": {"ωB97M-V": 16.4, "PBE0-D3(BJ)": 13.6, "r²SCAN-D4": 3.2, "LC-ωPBE-D3(BJ)": 18.9, "CCSD(T)": 19.5, "ωB97M-V in C-PCM": 15.6}, "energy_without_thermal_terms_by_ωB97M-V_kJ_per_mol": -62.1, "note": "It's the same molecule as intermediate 4, but for its conformer and any protons away from the centre, with a like group named as the one that leaves. So no saddle need be crossed between them.", "centre": "Si2", "centre's_charge": 1.81, "centre's_neighbours": [{"atoms": "Si2–N5", "group": "NH₂, which leaves", "length_ang": 1.726, "bond_order": 0.79, "charge": -1.06, "hydrogen_bonds_accepted": 0}, {"atoms": "Si2–N1", "group": "NH₃", "length_ang": 2.015, "bond_order": 0.39, "charge": -0.77, "hydrogen_bonds_accepted": 0, "angle_from_the_leaving_atom": 88}, {"atoms": "Si2–O3", "group": "O", "length_ang": 1.63, "bond_order": 0.8, "charge": -1.02, "hydrogen_bonds_accepted": 3, "angle_from_the_leaving_atom": 123}, {"atoms": "Si2–O4", "group": "OH", "length_ang": 1.691, "bond_order": 0.68, "charge": -0.93, "hydrogen_bonds_accepted": 0, "angle_from_the_leaving_atom": 120}, {"atoms": "Si2–F6", "group": "F", "length_ang": 1.763, "bond_order": 0.45, "charge": -0.64, "hydrogen_bonds_accepted": 1, "angle_from_the_leaving_atom": 90}]}, {"point": "intermediate 4", "what": "an adduct", "molecules": "SiH₆N₂O₂F⁻ + NH₄⁺ + 3 H₂O", "free_energy_at_25_C_kJ_per_mol": {"ωB97M-V": 18.2, "PBE0-D3(BJ)": 13.6, "r²SCAN-D4": 5.0, "LC-ωPBE-D3(BJ)": 21.4, "CCSD(T)": 20.6, "ωB97M-V in C-PCM": 16.4}, "energy_without_thermal_terms_by_ωB97M-V_kJ_per_mol": -65.1, "note": "It's the same molecule as intermediate 3, but for its conformer and any protons away from the centre, with a like group named as the one that leaves. So no saddle need be crossed between them.", "centre": "Si2", "centre's_charge": 1.82, "centre's_neighbours": [{"atoms": "Si2–N5", "group": "NH₃, which leaves", "length_ang": 2.037, "bond_order": 0.37, "charge": -0.77, "hydrogen_bonds_accepted": 0}, {"atoms": "Si2–N1", "group": "NH₂", "length_ang": 1.759, "bond_order": 0.72, "charge": -1.01, "hydrogen_bonds_accepted": 1, "angle_from_the_leaving_atom": 88}, {"atoms": "Si2–O3", "group": "O", "length_ang": 1.623, "bond_order": 0.83, "charge": -1.04, "hydrogen_bonds_accepted": 3, "angle_from_the_leaving_atom": 90}, {"atoms": "Si2–O4", "group": "OH", "length_ang": 1.689, "bond_order": 0.69, "charge": -0.93, "hydrogen_bonds_accepted": 0, "angle_from_the_leaving_atom": 84}, {"atoms": "Si2–F6", "group": "F", "length_ang": 1.735, "bond_order": 0.48, "charge": -0.66, "hydrogen_bonds_accepted": 0, "angle_from_the_leaving_atom": 174}], "imaginary_modes_counted_as_real_per_cm": ["47i"]}, {"point": "saddle 5", "what": "Between the two ends of its descents, H19 moves from N7 to O3.", "unstable_mode_per_cm": "600i", "that_mode_mostly_changes": ["O3–H19", "N7–H19"], "free_energy_at_25_C_kJ_per_mol": {"ωB97M-V": 10.6, "PBE0-D3(BJ)": 4.8, "r²SCAN-D4": -4.3, "LC-ωPBE-D3(BJ)": 12.8, "CCSD(T)": 13.4, "ωB97M-V in C-PCM": 7.8}, "energy_without_thermal_terms_by_ωB97M-V_kJ_per_mol": -64.7, "note": "By ωB97M-V, with the thermal terms, it lies under a neighbouring minimum, and so is no barrier from that side.", "centre": "Si2", "centre's_charge": 1.83, "centre's_neighbours": [{"atoms": "Si2–N5", "group": "NH₃, which leaves", "length_ang": 2.021, "bond_order": 0.38, "charge": -0.77, "hydrogen_bonds_accepted": 0}, {"atoms": "Si2–N1", "group": "NH₂", "length_ang": 1.754, "bond_order": 0.73, "charge": -1.02, "hydrogen_bonds_accepted": 1, "angle_from_the_leaving_atom": 89}, {"atoms": "Si2–O3", "group": "O", "length_ang": 1.635, "bond_order": 0.79, "charge": -1.0, "hydrogen_bonds_accepted": 3, "angle_from_the_leaving_atom": 89}, {"atoms": "Si2–O4", "group": "OH", "length_ang": 1.686, "bond_order": 0.69, "charge": -0.93, "hydrogen_bonds_accepted": 0, "angle_from_the_leaving_atom": 84}, {"atoms": "Si2–F6", "group": "F", "length_ang": 1.728, "bond_order": 0.49, "charge": -0.66, "hydrogen_bonds_accepted": 0, "angle_from_the_leaving_atom": 175}], "other_changing_bonds": [{"atoms": "O3–H19", "length_ang": 1.289, "bond_order": 0.35}, {"atoms": "N7–H19", "length_ang": 1.218, "bond_order": 0.51}]}, "intermediate 2", "saddle 3", "the products' complex"], "barrier_at_25_C_kJ_per_mol": {"ωB97M-V": 61.6, "PBE0-D3(BJ)": 57.6, "r²SCAN-D4": 48.5, "LC-ωPBE-D3(BJ)": 65.2, "CCSD(T)": 69.4, "ωB97M-V in C-PCM": 63.3}}, "net_reaction": {"about": "That bond's reaction with the neutral reagent, between separate molecules in the continuum with no explicit water, each at 1 mol/L but for water, which is pure. Against eight measured equilibria, ωB97M-V's net reactions are 28 kJ/mol (109%) too favourable for the four in which HF replaces a borate's OH, and 6 (47%) off on average for the rest. Against the NBS tables (Wagman et al., J. Phys. Chem. Ref. Data 11, Suppl. 2, 1982), ωB97M-V in SMD hydrates a lone HF 14 kJ/mol (43%) too weakly, and a water 4 kJ/mol (16%) too strongly, which by itself makes the side with HF too high.", "smiles": "F + N[Si](N)(O)O >> N + N[Si](O)(O)F", "free_energy_at_25_C_kJ_per_mol": {"ωB97M-V": -86.0, "PBE0-D3(BJ)": -82.2, "r²SCAN-D4": -90.5, "LC-ωPBE-D3(BJ)": -82.2, "CCSD(T)": -85.8, "ωB97M-V in C-PCM": -88.7}, "energy_without_thermal_terms_by_ωB97M-V_kJ_per_mol": -83.3}, "other_saddles_or_held_points": {"about": "These are the structures' own B3LYP-D4 energies, with no thermal terms, above the reactants' complex. None is on the paths above.", "list": [{"between": ["an adduct", "an adduct"], "is_a_saddle": true, "energy_kJ_per_mol": 19.8, "changing_bonds_ang": ["O–H 1.34", "N–H 1.18"]}, {"between": ["the products' complex", "intermediate 4"], "is_a_saddle": true, "energy_kJ_per_mol": 24.4, "changing_bonds_ang": ["Si–N 2.36"]}, {"between": ["the products' complex", "an adduct"], "is_a_saddle": true, "energy_kJ_per_mol": 28.8, "changing_bonds_ang": ["Si–N 2.68"]}, {"between": ["intermediate 3", "an adduct"], "is_a_saddle": true, "energy_kJ_per_mol": 35.6, "changing_bonds_ang": ["N–H 1.28", "N–H 1.33"]}, {"between": ["the reactants' complex", "an adduct"], "is_a_saddle": true, "energy_kJ_per_mol": 49.2, "changing_bonds_ang": ["Si–F 2.35", "N–H 1.08"]}, {"between": ["the reactants' complex", "intermediate 4"], "is_a_saddle": true, "energy_kJ_per_mol": 51.0, "changing_bonds_ang": ["Si–F 2.35"]}, {"between": ["the reactants' complex", "intermediate 2"], "is_a_saddle": true, "energy_kJ_per_mol": 53.5, "changing_bonds_ang": ["Si–F 2.35", "O–H 1.55", "N–H 1.09"]}]}, "starts_in_the_search": 8438, "series": ["Si–NH₂, with NH₂ or OH on the centre, in which what changes is the number of OH groups on the centre", "Si(NH₂)(OH)₂–NH₂ with each etchant"], "structures_ang": {"the separate cluster": ["N -1.105 -0.636 -1.033", "Si 0.102 0.155 -0.137", "N -0.211 -0.137 1.510", "O 1.692 -0.255 -0.388", "O 0.032 1.710 -0.703", "H -1.386 -1.586 -0.805", "H -1.252 -0.430 -2.019", "H -1.145 -0.020 1.897", "H 0.505 0.013 2.217", "H 1.991 -1.107 -0.038", "H 0.778 2.294 -0.502"], "the reactants' complex": ["N -0.669 -2.510 2.386", "Si -0.063 -1.317 1.339", "O -0.365 -1.528 -0.196", "O 1.474 -1.017 1.805", "N -0.898 0.308 1.759", "F 2.696 0.722 0.402", "N 1.497 -0.293 -1.763", "O -2.179 -0.073 -1.423", "O 0.593 2.318 0.396", "O -0.439 1.861 -2.177", "H -0.454 -2.507 3.381", "H -1.558 -2.966 2.197", "H -0.877 0.519 2.764", "H 1.996 -0.326 1.287", "H -0.425 1.108 1.270", "H -1.884 0.324 1.477", "H 0.774 -0.877 -1.252", "H 2.027 -0.855 -2.434", "H 1.008 0.477 -2.243", "H 2.128 0.113 -1.024", "H -2.554 -0.607 -2.139", "H -1.516 -0.672 -0.959", "H 0.249 2.253 -0.522", "H 1.437 1.795 0.390", "H -0.835 2.542 -2.740", "H -1.163 1.209 -1.981"], "saddle 1": ["N 0.205 -1.789 -0.332", "Si -0.865 -1.065 0.838", "O -2.291 -1.913 0.542", "O -0.601 -1.486 2.430", "N -1.478 0.521 0.497", "F 1.008 0.141 1.253", "N 1.766 1.485 -0.881", "O 0.736 2.087 3.013", "O -0.219 -1.103 -3.006", "O -0.806 1.449 -2.077", "H 0.040 -2.788 -0.468", "H 1.199 -1.645 -0.162", "H -2.259 -2.870 0.678", "H 0.231 -1.119 2.766", "H -2.491 0.602 0.592", "H -1.034 1.290 0.996", "H 2.454 0.968 -1.438", "H 2.149 2.407 -0.651", "H 1.536 0.948 0.005", "H 0.879 1.591 -1.429", "H 0.836 1.339 2.372", "H 0.176 1.731 3.719", "H 0.641 -1.174 -3.446", "H -0.042 -1.340 -2.048", "H -1.128 1.121 -1.192", "H -0.641 0.614 -2.572"], "intermediate 1": ["N 0.202 0.832 1.342", "Si -1.344 0.199 0.772", "O -0.988 -1.456 1.291", "O -2.679 0.289 1.809", "N -1.504 -0.363 -0.884", "F -1.718 1.856 0.189", "N 1.212 -2.546 0.110", "O 0.002 3.057 -1.576", "O 2.037 1.315 -0.659", "O 0.986 -0.805 -2.101", "H 0.671 0.274 2.055", "H 0.186 1.804 1.648", "H -0.991 -1.571 2.251", "H -3.117 1.150 1.780", "H -1.840 -1.319 -0.992", "H -2.014 0.247 -1.519", "H 1.111 -3.545 -0.091", "H 2.067 -2.399 0.656", "H 0.368 -2.187 0.646", "H 1.538 -0.077 -1.739", "H 0.818 2.562 -1.355", "H -0.662 2.669 -0.968", "H 1.416 1.091 0.104", "H 2.894 1.524 -0.259", "H 1.266 -2.002 -0.785", "H 0.081 -0.598 -1.728"], "saddle 2": ["N 2.152 -1.566 -1.638", "Si 0.953 -0.687 -0.787", "O -0.121 0.380 -1.558", "O 2.016 0.633 -0.342", "N 0.587 -0.953 0.966", "F -0.202 -2.008 -1.112", "N -1.726 0.116 1.501", "O 1.251 2.423 1.534", "O -0.975 2.653 -0.185", "O -2.840 -1.987 -0.418", "H 3.114 -1.254 -1.712", "H 1.979 -2.457 -2.092", "H -0.883 -0.060 -1.962", "H 2.311 1.164 -1.094", "H 1.293 -0.567 1.596", "H 0.469 -1.941 1.202", "H -1.751 1.069 1.120", "H -1.981 0.148 2.490", "H -2.414 -0.455 0.995", "H -0.546 -0.407 1.276", "H 1.901 3.140 1.551", "H 1.598 1.772 0.865", "H -0.696 1.885 -0.734", "H -0.241 2.737 0.462", "H -3.346 -1.768 -1.215", "H -1.904 -2.011 -0.714"], "intermediate 2": ["N -1.062 0.224 -1.914", "Si -1.390 0.450 -0.214", "O -2.637 1.436 0.331", "O -0.314 -0.133 0.911", "N -0.299 2.098 -0.261", "F -2.369 -0.958 -0.170", "N -0.508 -2.654 1.887", "O 1.488 -0.916 -2.172", "O 2.609 1.326 -0.918", "O 2.095 0.723 1.767", "H -1.696 -0.398 -2.415", "H -0.865 1.037 -2.496", "H -3.465 0.959 0.484", "H 1.199 0.389 1.498", "H -0.697 2.819 -0.869", "H -0.230 2.514 0.672", "H -0.501 -3.353 1.141", "H 0.266 -2.887 2.514", "H -1.370 -2.804 2.417", "H -0.441 -1.080 1.248", "H 0.552 -0.584 -2.065", "H 1.545 -1.696 -1.599", "H 2.292 0.510 -1.369", "H 2.574 1.102 0.039", "H 2.555 -0.048 2.131", "H 0.668 1.927 -0.578"], "saddle 3": ["N -1.228 -2.414 0.968", "Si -0.086 -2.257 -0.276", "O 1.487 -2.746 -0.108", "O -0.278 -1.008 -1.314", "N 0.735 -0.375 1.304", "F -0.577 -3.536 -1.197", "N 1.745 0.580 -1.940", "O -1.813 1.173 -0.612", "O -2.223 0.865 2.087", "O 0.295 3.037 -0.595", "H -1.805 -3.249 1.029", "H -1.249 -1.855 1.812", "H -0.089 0.172 1.567", "H 0.542 -0.431 -1.560", "H 1.182 -0.664 2.177", "H 1.380 0.272 0.845", "H 1.477 1.509 -1.599", "H 2.638 0.341 -1.503", "H 2.040 -2.180 0.447", "H 1.919 0.662 -2.944", "H -1.115 1.865 -0.628", "H -1.333 0.348 -0.863", "H -2.119 1.000 1.111", "H -2.225 1.758 2.460", "H 0.584 3.224 0.312", "H 0.115 3.909 -0.979"], "the products' complex": ["N -0.537 -0.351 -1.724", "Si -0.472 1.158 -0.440", "O 1.165 1.146 -0.680", "O -1.505 1.936 -1.512", "N 2.804 2.939 0.604", "F -0.427 2.516 0.606", "N -2.407 -2.138 0.272", "O 1.103 -2.537 -0.471", "O 0.915 -1.210 1.966", "O -1.119 0.201 0.761", "H 0.006 -1.161 -1.381", "H -1.486 -0.678 -1.925", "H 1.716 1.826 -0.185", "H -1.751 2.828 -1.226", "H 2.761 2.835 1.621", "H 2.539 3.907 0.402", "H -2.772 -2.504 1.155", "H -3.200 -2.093 -0.373", "H 3.789 2.846 0.343", "H -1.770 -2.849 -0.096", "H 0.598 -3.361 -0.415", "H 1.058 -2.152 0.437", "H 0.551 -1.730 2.699", "H -0.129 -0.075 -2.621", "H -1.598 -0.658 0.525", "H 0.168 -0.642 1.657"], "saddle 4": ["N -2.979 -0.760 0.811", "Si -1.357 0.146 0.411", "O -0.423 -1.062 -0.016", "O -1.192 0.727 1.957", "N -2.024 1.240 -0.728", "F 0.488 1.695 0.215", "N 2.072 -1.339 0.766", "O 0.323 -1.354 -2.514", "O 1.698 1.076 -2.046", "O 2.542 1.313 1.709", "H -3.713 -0.140 1.171", "H -3.370 -1.241 -0.007", "H -2.827 -1.484 1.523", "H -0.454 1.356 2.000", "H -2.736 0.902 -1.373", "H -1.379 1.867 -1.202", "H 2.164 -2.070 1.477", "H 2.651 -1.591 -0.041", "H 1.034 -1.233 0.459", "H 2.401 -0.430 1.154", "H -0.030 -1.259 -1.575", "H -0.448 -1.239 -3.089", "H 1.243 1.322 -1.201", "H 1.260 0.239 -2.311", "H 1.759 1.542 1.126", "H 3.297 1.780 1.322"], "intermediate 3": ["N -2.459 -0.654 0.572", "Si -0.948 0.674 0.468", "O 0.133 -0.529 0.266", "O -1.382 1.056 2.057", "N -1.770 1.426 -0.851", "F 0.256 1.962 0.462", "N 2.566 -0.030 0.898", "O 1.054 -0.758 -2.208", "O 1.973 1.869 -1.720", "O -0.126 -3.022 1.060", "H -2.301 -1.314 1.339", "H -3.374 -0.224 0.733", "H -2.535 -1.217 -0.280", "H -0.853 1.778 2.425", "H -1.321 2.164 -1.384", "H -2.515 0.982 -1.377", "H 2.640 0.423 1.813", "H 3.127 -0.887 0.909", "H 1.485 -0.250 0.647", "H 2.944 0.606 0.187", "H 0.634 -0.712 -1.296", "H 0.311 -0.781 -2.828", "H 1.384 2.025 -0.955", "H 1.709 0.971 -2.020", "H -0.055 -2.069 0.741", "H -0.578 -3.489 0.343"], "intermediate 4": ["N 1.986 0.333 0.124", "Si 0.819 -0.946 -0.186", "O -0.760 -0.572 -0.225", "O 1.284 -2.570 -0.210", "N 0.695 -1.229 1.827", "F 1.090 -0.785 -1.892", "N -1.253 1.285 -1.969", "O 0.553 2.720 -0.191", "O -1.444 1.422 1.457", "O -2.512 -2.265 0.771", "H 2.686 0.465 -0.604", "H 2.447 0.377 1.032", "H 0.404 -0.376 2.313", "H 1.496 -2.881 -1.101", "H -0.019 -1.933 2.032", "H 1.563 -1.550 2.266", "H -0.661 2.050 -1.603", "H -2.233 1.584 -1.973", "H -1.097 0.426 -1.290", "H -0.968 1.056 -2.925", "H 1.119 1.904 -0.055", "H 1.166 3.470 -0.188", "H -0.848 2.100 1.087", "H -1.232 0.629 0.890", "H -1.835 -1.638 0.369", "H -2.444 -3.075 0.245"], "saddle 5": ["N 2.037 0.336 0.138", "Si 0.866 -0.927 -0.195", "O -0.718 -0.526 -0.250", "O 1.294 -2.557 -0.231", "N 0.691 -1.219 1.797", "F 1.141 -0.751 -1.892", "N -1.333 1.164 -1.991", "O 0.605 2.751 -0.146", "O -1.401 1.502 1.460", "O -2.554 -2.186 0.723", "H 2.741 0.483 -0.584", "H 2.486 0.378 1.051", "H 0.411 -0.364 2.287", "H 1.506 -2.868 -1.122", "H -0.039 -1.911 1.986", "H 1.546 -1.561 2.245", "H -0.775 1.990 -1.745", "H -2.323 1.419 -1.958", "H -1.056 0.292 -1.187", "H -1.103 0.887 -2.949", "H 1.154 1.923 -0.029", "H 1.193 3.482 0.096", "H -0.777 2.142 1.061", "H -1.222 0.692 0.920", "H -1.859 -1.581 0.332", "H -2.513 -2.989 0.184"]}, "run_times": ["search by a learned potential (OrbMol-v2) plus a model of solvation (26 atoms): 737 s on 32 vCPUs (AMD EPYC).", "convergence of saddles, with the descents to their ends, by B3LYP-D4 in C-PCM water, in PySCF, 12 runs (26 atoms): 244 to 1,156 s each on 8 vCPUs (AMD EPYC, Intel Xeon).", "relaxation of the lowest candidates by B3LYP-D4 in C-PCM water, in PySCF, 6 runs (26 atoms): 193 to 736 s each on 8 vCPUs (AMD EPYC, Intel Xeon).", "vibrations by B3LYP-D4 in C-PCM water, in PySCF, 11 runs (26 atoms): 518 to 1,005 s each on 16 vCPUs (AMD EPYC, Intel Xeon).", "def2-TZVPD single points in PySCF, in four functionals in SMD water, and in ωB97M-V also in C-PCM and a vacuum, 18 runs (2 to 26 atoms): 11 to 960 s each on 4 vCPUs (AMD EPYC, Intel Xeon).", "search by a learned potential (OrbMol-v2) plus a model of solvation, 2 runs (11 to 15 atoms): 59 to 397 s each on 16 vCPUs (AMD EPYC, Intel Xeon).", "relaxation of the lowest candidates by B3LYP-D4 in C-PCM water, in PySCF, 5 runs (2 to 15 atoms): 12 to 152 s each on 4 vCPUs (AMD EPYC, Intel Xeon).", "vibrations by B3LYP-D4 in C-PCM water, in PySCF, 5 runs (2 to 15 atoms): 7 to 250 s each on 4 vCPUs (AMD EPYC).", "search by a learned potential (OrbMol-v2) plus a model of solvation, 3 runs (2 to 9 atoms): 11 to 216 s each on 4 vCPUs (AMD EPYC)."]}